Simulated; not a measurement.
{"formula": "La5PdTe4", "space_group": "I4/mmm", "property": "plasma frequency and Fermi velocity", "method": {"name": "r²SCAN+rVV10", "program": "The DFT code and BoltzTraP2 26.3.1", "known_error": "In our tests on 28 metals, its plasma frequencies missed the measured ones by 13% in the median and were mostly too high, most of all in the magnets Fe and FeSn, at 1.7 and 2.6 times the measured."}, "notes": ["BoltzTraP2 interpolated the bands from 456 irreducible k-points. The sums over the Fermi surface are at 300 K, without spin–orbit coupling. The plasma frequency is Drude's, unscreened. All electrons are taken to have one mean free path λ, which isn't calculated. Correlations that make electrons heavier are left out."], "structure": {"cell": {"a": 4.537, "c": 31.737}, "sites": [["La", "2a", 0, 0, 0], ["La", "4e", 0, 0, 0.2039], ["La", "4e", 0, 0, 0.4097], ["Pd", "2b", 0, 0, 0.5], ["Te", "4e", 0, 0, 0.1017], ["Te", "4e", 0, 0, 0.3063]], "relaxed_in": "r²SCAN+rVV10", "starting_structure": "a calculated one from the Alexandria database"}, "values": {"plasma_frequency_eV": 2.65, "rms_fermi_velocity_1e5_m_per_s": 3.48, "resistivity_times_mean_free_path_1e-16_ohm_m2": 26.2, "lowest_plasma_frequency_eV": 2.5, "highest_plasma_frequency_eV": 2.72, "resistivity_times_mean_free_path_along_best_axis_1e-16_ohm_m2": 24.6, "resistivity_times_mean_free_path_along_worst_axis_1e-16_ohm_m2": 30.1}, "ground_state": {"method": "r²SCAN+rVV10", "program": "dft", "energy_above_hull_meV_per_atom": 56, "magnetic_order": "none"}, "notes_on_the_results": {"notes": ["The plasma frequency is 2.72 eV in the ab plane and 2.50 along c, with a root mean square of 2.65. On their own k-mesh, these sums have 0.73 states per eV and atom at the Fermi level.", "The resistivity times λ is 24.6 × 10⁻¹⁶ Ω m² in the ab plane and 30.1 along c, with a harmonic mean of 26.2."]}, "run_times": {"this_property": ["r²SCAN+rVV10 single point with band energies, 7 runs (10 atoms, 144 k-points): from 12 s (bands at 30 k-points) to 53 s (bands at 456 k-points) on 16 vCPUs (AMD EPYC), summing to 3.9 min.", "BoltzTraP2, band interpolation and Boltzmann transport, 4 runs (10 atoms, 7 bands): from 3 s (30 irreducible k-points) to 5 s (456 irreducible k-points) on 4 vCPUs (AMD EPYC), summing to 15 s.", "Together these used 63 vCPU-minutes."]}}